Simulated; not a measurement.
{"formula": "CePt2", "space_group": "Fd-3m", "property": "relaxed structure and ground state", "method": {"name": "revPBE", "program": "dft", "in_general": "The crystal is relaxed with density functional theory in a plane-wave PAW code, using revPBE, a GGA functional, with spin. DFT starts from a learned potential's guess (PET-MAD or PET-OMat) where that lies near the starting structure, and from the starting structure too where the guess goes far. A few collinear magnetic orders are tried wherever a moment survives, and the relaxation keeps the starting symmetry unless such an order lowers it. All this is at 0 K, for perfectly ordered crystals, without zero-point energy, spin–orbit coupling, a Hubbard U or long-range dispersion forces."}, "notes": ["Ce's 4f electrons are in the valence. Functionals often place such levels poorly, and we haven't tested revPBE on them."], "values": {"volume_Å3_per_atom": 19.86, "density_g_per_cm3": 14.78, "formation_energy_eV_per_atom": -1.013, "band_gap_eV": 0.0, "magnetic_order": "ferromagnetic", "net_spin_moment_μB_per_formula_unit": 0.85, "largest_atomic_spin_moment_μB": 0.83}, "structure": {"origin_choice": 2, "cell": {"a": 7.811}, "sites": [["Ce", "8a", 0.125, 0.125, 0.125], ["Pt", "16d", 0.5, 0.5, 0.5]], "relaxed_in": "revPBE", "starting_structure": "a calculated one from the Materials Project", "before_relaxation": {"space_group": "Fd-3m", "origin_choice": 2, "cell": {"a": 7.762}, "sites": [["Ce", "8a", 0.125, 0.125, 0.125], ["Pt", "16d", 0.5, 0.5, 0.5]]}}, "notes_on_the_results": {"notes": ["Relaxed CePt₂: space group Fd-3m, 6 atoms in the primitive cell, 19.86 Å³ per atom, 14.78 g/cm³", "Neighbours: Ce has 12 Pt at 3.24 Å and 4 Ce at 3.38 Å. Pt has 6 Pt at 2.76 Å and 6 Ce at 3.24 Å [icosahedron].", "Formation energy: −1.013 eV per atom, from fcc Ce (space group Fm-3m) and fcc Pt (space group Fm-3m).", "Magnetism: ferromagnetic, with a net moment of 0.85 μB per formula unit (μ₀M = 0.166 T). The moments within atomic spheres, whose radii are about 0.4 of each atom's shortest bond and so grow with it, are Ce 0.83, Pt −0.04 μB.", "This is the lowest state found from seven collinear starts. On the structure relaxed from parallel spins, rougher runs with fewer k-points give the states these energies in meV per Ce, by the share of Ce–Ce pairs that are opposed: parallel, 0; 1/4 at 3.38 Å and 7/12 at 6.48 Å, +11.2; 1/4 at 3.38 Å and 3/4 at 6.48 Å, +12.4; half at 3.38 Å and half at 6.48 Å, +21. With each relaxed and with the full k-points, the best other state of short period lies 12.2 meV per Ce higher. An order that turns over less often, as with two layers up and two down, or unevenly, as with one spin in four, lies closer to parallel spins, at +11.2 meV per Ce with the full k-points, but isn't counted as the best other state. The list leaves out further states, from +26 up.", "Band gap (revPBE): none, so it is a metal. The density of states at the Fermi level, averaged over about 0.1 eV, is 2.02 per eV per atom. Its spin polarisation is 80%, in favour of the majority spin."]}, "run_times": {"this_calculation": ["revPBE single point, 25 runs: from 2 s (6 atoms, 7×7×7 k-mesh, light settings) to 1.7 min (6 atoms, 1,024 k-points, spin-polarised) on 4 vCPUs, summing to 15 min.", "revPBE single point, 15 runs (spin-polarised): from 29 s (6 atoms, 9×9×9 k-mesh) to 14 min (24 atoms, 256 k-points) on 16 vCPUs, summing to 51 min.", "revPBE single point (24 atoms, 256 k-points, spin-polarised): 12 min on 32 vCPUs (AMD EPYC).", "revPBE relaxation, 4 runs (6 atoms, 7×7×7 k-mesh, spin-polarised): from 24 s (2 steps) to 54 s (6 steps) on 4 vCPUs (AMD EPYC), summing to 2.6 min.", "revPBE relaxation, 6 runs (spin-polarised): from 37 s (6 atoms, 7×7×7 k-mesh, 4 steps) to 6.3 min (12 atoms, 196 k-points, 5 steps) on 16 vCPUs, summing to 13 min.", "revPBE relaxation (24 atoms, 256 k-points, spin-polarised, 4 steps): 29 min on 32 vCPUs (AMD EPYC).", "revPBE relaxation, with its SCF unconverged (24 atoms, 256 k-points, spin-polarised): 14 min on 16 vCPUs (Intel Xeon).", "revPBE single point with band energies (6 atoms, 1,024 k-points, bands at 72 k-points, spin-polarised): 31 s on 4 vCPUs (AMD EPYC).", "revPBE single point with band energies (6 atoms, 1,024 k-points, bands at 72 k-points, spin-polarised): 47 s on 16 vCPUs (AMD EPYC).", "Together these used 44 vCPU-hours."]}}